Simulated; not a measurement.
{"material": "amorphous SiO₂/largely crystalline HfO₂ with an oxide layer of 75% Al and 25% Ti", "family": "dipole layers between amorphous silica and largely crystalline hafnia", "design": {"dopant": "Al", "codopant": "Ti", "share": 25}, "added_cations_1e14_per_cm2": {"Al": 5.44, "Ti": 1.81}, "method": "Learned potentials made this structure. NEP89 quenched the two films, and PET-MAD relaxed them, and then, with every mass set to 25 u, melted the middle of the stack at 5000 K, held it at 3200 K for 4.5 ps, cooled it to 1400 K in 9 ps and then to 100 K, and relaxed it. r²SCAN at 500 eV (PAW, Γ point, dipole correction) then relaxed it for up to 12 steps, towards 0.12 eV/Å. Atoms tagged 0 stayed where the potentials put them, and those tagged 2 moved as one body. The undoped stacks' and crystalline oxides' values were calculated beforehand in the DFT code, with the same PAW files. A threshold shift is the vacuum step of a blank, which is the same stack with a layer of HfO₂, less this stack's.", "check_against_measurements": "This method missed its check: for six elements, differences between mean shifts were 0.32 V off, where 0.25 was allowed and predicting no change gives 0.44. That supports a large change's direction, and not its size. The other quantities are unchecked. Measured with Al alone, in other stacks: +40 mV for each 10¹⁴/cm² (Suarez-Segovia et al., IEEE Electron Device Letters), and +0.12 V for 0.56 nm of its oxide (Zheng et al., IEEE Transactions on Electron Devices, 2022). Measured with Ti alone, in other stacks: about +0.25 V for 1 nm of its oxide (Maeng et al., Applied Physics Letters 96, 082905, 2010).", "limits": "There is no silicon channel, gate metal or fixed charge, and the layer was put at the interface by hand. The potentials have no explicit long-range electrostatics. PET-MAD's energies favour large dipoles more than r²SCAN's do, so it probably exaggerates differences between layers. The slab's free faces can set its gap. The melt's height is fixed by an assumed volume for each oxide, which the added thickness mostly repeats.", "note": "This is one small glass. Its step scatters from glass to glass by 0.6 to 1.2 V, depending on the layer, so only the mean of many is a prediction. A state's shares are as the DFT code divides it among the atoms, and another division would give other shares.", "zero_of_the_shifts": "The blank only adds HfO₂ to HfO₂, which should shift nothing, yet its vacuum step lies 0.26 ± 0.05 V from that of the stack with no layer, for an unknown cause. So the zero of these shifts is unsure by about that much, and those from the blank were mostly more negative than the measured ones.", "threshold_shift_of_all_cells_V": {"mean": 0.167, "standard_error": 0.069, "cells": 128, "mean_from_the_stack_with_no_layer": 0.431}, "r2SCAN": {"vacuum_step_hafnia_less_silica_eV": -1.537, "slab_gap_eV": 3.67, "highest_filled_state_shares": {"O": 0.95, "Si": 0.0, "Hf": 0.04, "Al": 0.0, "Ti": 0.0}, "lowest_empty_state_shares": {"O": 0.23, "Si": 0.01, "Hf": 0.02, "Al": 0.0, "Ti": 0.73}, "threshold_shift_V": 0.587, "largest_force_left_eV_per_angstrom": 0.037, "dopants": {"Al": {"effective_coordination_number": 4.08, "oxygen_bond_angstrom": 1.772, "share_of_its_oxygens_on_Si": 0.25, "share_of_its_oxygens_on_Hf": 0.55}, "Ti": {"effective_coordination_number": 3.59, "oxygen_bond_angstrom": 1.812, "share_of_its_oxygens_on_Si": 0.43, "share_of_its_oxygens_on_Hf": 0.14}}, "Si_O_Si_bridges": 43, "oxygens_on_one_Si": 10, "O_O_bonds": 0}, "structure_from_the_learned_potentials": {"cell_angstrom": [10.5, 10.5, 28.0], "elements": "O O O O Si O O Si O O O Si O O Si O O Si O O O O O O O O O O Si O Si O Si O O Si O Si O O O O Si O Si O O Si O O Si Si Si O O Si O O O O O Si Si O Si Si O Si Si Si O O O O O O O O O O Hf Hf Hf Hf Hf O Hf O O Hf Hf O O O O O O O O Hf O O O Hf Hf O Hf O O Hf Hf O Hf O O Hf O O O O O O Hf O O Hf Hf Hf O O Hf Hf Hf O Hf O O O O O O O O O O O O O O Al O Al O Al O Al Ti O O O O Ti O Al Al", "tags": "010000101011000010001100101101100111011101101010101010001111111000110110212121212221211122121222221122121221111222212111122112112111222211111221111111111111111111111", "positions_angstrom": [[1.927, 1.31, 7.401], [0.791, 8.102, 14.535], [3.949, 4.829, 5.63], [0.362, 1.265, 5.28], [1.901, 1.433, 5.768], [4.692, 8.739, 5.146], [0.924, 6.426, 12.519], [2.369, 4.428, 5.76], [0.519, 3.974, 11.725], [0.579, 6.617, 7.204], [2.406, 8.214, 9.875], [6.736, 4.433, 11.75], [9.398, 4.539, 6.981], [5.057, 4.369, 7.831], [8.849, 8.543, 5.826], [2.846, 0.21, 5.254], [4.878, 10.12, 13.945], [0.757, 1.27, 8.518], [10.086, 7.746, 5.105], [2.122, 8.178, 5.625], [8.916, 0.248, 11.752], [0.929, 8.982, 11.849], [7.41, 8.107, 5.193], [7.438, 3.297, 8.206], [5.346, 2.436, 9.761], [5.612, 6.641, 6.44], [4.914, 7.902, 9.247], [2.832, 1.089, 14.44], [5.364, 5.053, 6.4], [0.522, 4.424, 14.33], [3.634, 4.771, 11.481], [6.166, 9.104, 7.264], [8.04, 3.655, 6.729], [2.734, 3.973, 10.388], [0.342, 5.036, 9.331], [8.858, 8.715, 8.955], [9.86, 1.13, 7.713], [1.109, 4.88, 12.931], [4.195, 1.168, 11.861], [0.706, 2.519, 9.507], [2.357, 2.89, 5.207], [8.468, 10.317, 9.113], [0.368, 7.902, 12.921], [6.804, 4.389, 5.919], [1.095, 3.884, 10.214], [1.598, 4.3, 7.216], [7.862, 8.452, 10.318], [5.981, 8.136, 5.956], [6.548, 0.366, 11.064], [1.528, 5.65, 5.005], [5.164, 1.005, 10.534], [9.491, 1.085, 6.126], [6.051, 3.671, 8.964], [8.904, 10.156, 5.674], [3.611, 9.394, 7.452], [0.962, 7.053, 5.687], [7.281, 5.771, 12.388], [10.315, 8.287, 9.514], [9.274, 7.919, 12.991], [1.084, 0.024, 9.538], [6.512, 4.67, 10.152], [7.918, 10.113, 10.654], [3.844, 7.765, 10.462], [8.875, 8.168, 7.4], [4.966, 9.235, 8.343], [0.256, 5.11, 7.719], [3.846, 6.208, 10.877], [1.066, 9.047, 10.206], [3.306, 9.262, 5.852], [4.177, 1.039, 13.535], [4.783, 0.008, 9.324], [8.444, 2.309, 5.906], [2.531, 6.632, 22.933], [9.387, 10.338, 19.37], [2.527, 1.383, 22.935], [1.524, 7.969, 18.333], [6.029, 9.073, 22.991], [8.253, 0.984, 16.947], [4.276, 1.423, 20.981], [9.622, 1.507, 14.3], [9.529, 5.261, 21.461], [4.279, 2.676, 22.565], [0.78, 7.925, 22.563], [7.618, 7.16, 18.896], [7.778, 7.926, 22.563], [3.22, 4.213, 15.539], [8.047, 4.117, 18.423], [2.935, 9.63, 16.523], [7.778, 1.425, 20.98], [0.779, 2.675, 22.564], [1.361, 4.047, 16.082], [2.53, 9.073, 22.995], [0.031, 9.917, 16.411], [0.78, 4.147, 21.175], [0.775, 1.424, 20.979], [2.529, 3.824, 22.993], [9.528, 6.63, 22.933], [7.776, 6.675, 20.978], [8.391, 9.406, 15.171], [0.954, 2.282, 18.906], [6.027, 6.632, 22.933], [9.529, 3.821, 22.986], [6.002, 9.518, 16.315], [2.531, 0.011, 21.466], [2.547, 7.738, 15.946], [6.029, 1.383, 22.935], [6.029, 5.262, 21.462], [4.141, 1.153, 17.385], [9.328, 5.585, 19.31], [0.414, 9.548, 18.314], [4.499, 2.473, 18.843], [7.778, 9.398, 21.175], [6.029, 0.012, 21.465], [9.53, 9.07, 22.986], [6.03, 3.823, 22.99], [7.798, 1.076, 18.789], [4.277, 6.673, 20.976], [6.444, 8.206, 13.685], [5.861, 8.019, 18.877], [5.058, 4.291, 12.193], [6.341, 5.442, 19.449], [4.279, 4.146, 21.176], [4.278, 7.924, 22.563], [9.328, 7.858, 17.771], [5.982, 4.87, 14.951], [7.779, 2.676, 22.564], [9.57, 7.978, 15.72], [4.477, 6.086, 18.735], [4.279, 9.396, 21.176], [2.576, 5.658, 19.372], [0.787, 6.13, 18.639], [4.831, 9.494, 17.737], [9.53, 0.011, 21.463], [0.783, 9.398, 21.177], [2.529, 5.261, 21.463], [7.778, 4.148, 21.174], [5.957, 0.17, 19.205], [6.598, 2.759, 18.784], [4.481, 4.258, 18.021], [9.31, 2.623, 19.012], [0.723, 4.18, 17.995], [9.529, 1.379, 22.936], [0.778, 6.672, 20.978], [8.405, 3.958, 16.525], [7.266, 6.038, 17.349], [7.554, 3.127, 12.22], [4.26, 8.603, 11.739], [4.95, 2.381, 14.089], [2.79, 4.672, 12.904], [7.478, 5.237, 15.793], [3.629, 7.495, 14.376], [7.777, 7.103, 13.316], [2.662, 2.875, 19.493], [6.633, 9.749, 14.679], [8.374, 6.508, 14.943], [9.239, 0.461, 15.641], [8.367, 1.55, 12.997], [4.021, 7.388, 17.282], [1.744, 0.334, 18.949], [7.142, 0.767, 13.939], [1.184, 6.188, 16.523], [4.542, 4.105, 14.297], [1.5, 2.059, 16.791], [2.76, 0.893, 16.204], [4.693, 8.432, 13.376]]}, "structure_after_r2SCAN": {"cell_angstrom": [10.5, 10.5, 28.0], "elements": "O O O O Si O O Si O O O Si O O Si O O Si O O O O O O O O O O Si O Si O Si O O Si O Si O O O O Si O Si O O Si O O Si Si Si O O Si O O O O O Si Si O Si Si O Si Si Si O O O O O O O O O O Hf Hf Hf Hf Hf O Hf O O Hf Hf O O O O O O O O Hf O O O Hf Hf O Hf O O Hf Hf O Hf O O Hf O O O O O O Hf O O Hf Hf Hf O O Hf Hf Hf O Hf O O O O O O O O O O O O O O Al O Al O Al O Al Ti O O O O Ti O Al Al", "tags": "010000101011000010001100101101100111011101101010101010001111111000110110212121212221211122121222221122121221111222212111122112112111222211111221111111111111111111111", "positions_angstrom": [[1.927, 1.31, 7.401], [0.693, 8.227, 14.408], [3.949, 4.829, 5.63], [0.362, 1.265, 5.28], [1.901, 1.433, 5.768], [4.692, 8.739, 5.146], [0.862, 6.51, 12.407], [2.369, 4.428, 5.76], [0.469, 4.002, 11.68], [0.579, 6.617, 7.204], [2.352, 8.202, 9.779], [6.661, 4.544, 11.684], [9.398, 4.539, 6.981], [5.057, 4.369, 7.831], [8.849, 8.543, 5.826], [2.846, 0.21, 5.254], [4.792, 10.248, 13.839], [0.757, 1.27, 8.518], [10.086, 7.746, 5.105], [2.122, 8.178, 5.625], [8.904, 0.348, 11.633], [0.948, 9.062, 11.788], [7.41, 8.107, 5.193], [7.438, 3.297, 8.206], [5.332, 2.472, 9.726], [5.612, 6.641, 6.44], [4.9, 7.899, 9.23], [2.701, 1.229, 14.273], [5.364, 5.053, 6.4], [0.391, 4.567, 14.226], [3.57, 4.797, 11.408], [6.166, 9.104, 7.264], [8.04, 3.655, 6.729], [2.696, 3.956, 10.338], [0.325, 5.06, 9.325], [8.807, 8.756, 8.933], [9.86, 1.13, 7.713], [1.035, 4.971, 12.839], [4.114, 1.249, 11.765], [0.652, 2.53, 9.484], [2.357, 2.89, 5.207], [8.369, 10.35, 9.029], [0.303, 7.988, 12.805], [6.804, 4.389, 5.919], [1.06, 3.887, 10.182], [1.598, 4.3, 7.216], [7.81, 8.515, 10.296], [5.981, 8.136, 5.956], [6.51, 0.432, 11.048], [1.528, 5.65, 5.005], [5.127, 1.049, 10.488], [9.491, 1.085, 6.126], [6.053, 3.693, 8.943], [8.904, 10.156, 5.674], [3.611, 9.394, 7.452], [0.962, 7.053, 5.687], [7.16, 5.906, 12.301], [10.264, 8.355, 9.501], [9.212, 8.035, 12.798], [1.107, 0.05, 9.524], [6.478, 4.75, 10.083], [7.87, 10.185, 10.592], [3.78, 7.78, 10.398], [8.875, 8.168, 7.4], [4.966, 9.235, 8.343], [0.256, 5.11, 7.719], [3.761, 6.228, 10.8], [1.051, 9.073, 10.156], [3.306, 9.262, 5.852], [4.077, 1.158, 13.431], [4.783, 0.025, 9.294], [8.444, 2.309, 5.906], [2.391, 6.874, 22.726], [9.28, 10.59, 19.168], [2.387, 1.625, 22.729], [1.399, 8.162, 18.079], [5.888, 9.314, 22.784], [8.151, 1.153, 16.742], [4.136, 1.664, 20.774], [9.592, 1.656, 14.13], [9.389, 5.503, 21.254], [4.139, 2.918, 22.358], [0.64, 8.166, 22.356], [7.49, 7.387, 18.705], [7.638, 8.167, 22.356], [3.104, 4.287, 15.422], [7.897, 4.351, 18.238], [2.831, 9.826, 16.356], [7.638, 1.667, 20.774], [0.639, 2.916, 22.357], [1.245, 4.212, 15.957], [2.389, 9.315, 22.788], [-0.05, 10.095, 16.238], [0.64, 4.388, 20.968], [0.635, 1.666, 20.772], [2.389, 4.066, 22.786], [9.387, 6.871, 22.726], [7.636, 6.917, 20.771], [8.314, 9.548, 15.011], [0.819, 2.483, 18.742], [5.887, 6.874, 22.726], [9.389, 4.062, 22.779], [5.922, 9.703, 16.18], [2.391, 0.253, 21.259], [2.433, 7.927, 15.814], [5.888, 1.625, 22.729], [5.888, 5.503, 21.255], [4.01, 1.377, 17.18], [9.186, 5.81, 19.116], [0.319, 9.762, 18.144], [4.37, 2.683, 18.641], [7.638, 9.64, 20.968], [5.889, 0.254, 21.258], [9.389, 9.311, 22.78], [5.889, 4.065, 22.783], [7.679, 1.306, 18.571], [4.136, 6.915, 20.769], [6.376, 8.366, 13.55], [5.742, 8.253, 18.721], [4.993, 4.342, 12.106], [6.229, 5.663, 19.241], [4.138, 4.388, 20.969], [4.138, 8.165, 22.356], [9.226, 8.072, 17.634], [5.851, 5.035, 14.802], [7.639, 2.918, 22.357], [9.48, 8.129, 15.59], [4.354, 6.3, 18.552], [4.139, 9.638, 20.97], [2.445, 5.892, 19.177], [0.651, 6.328, 18.451], [4.712, 9.709, 17.567], [9.39, 0.253, 21.256], [0.642, 9.639, 20.97], [2.389, 5.503, 21.256], [7.638, 4.39, 20.967], [5.823, 0.413, 19.005], [6.462, 2.978, 18.558], [4.348, 4.481, 17.839], [9.155, 2.849, 18.818], [0.583, 4.373, 17.855], [9.389, 1.621, 22.729], [0.638, 6.914, 20.772], [8.274, 4.169, 16.348], [7.136, 6.284, 17.141], [7.502, 3.257, 12.135], [4.162, 8.658, 11.654], [4.87, 2.476, 14.005], [2.715, 4.748, 12.828], [7.348, 5.44, 15.613], [3.545, 7.624, 14.279], [7.703, 7.267, 13.155], [2.53, 3.094, 19.285], [6.557, 9.908, 14.545], [8.289, 6.686, 14.782], [9.152, 0.616, 15.458], [8.328, 1.671, 12.852], [3.923, 7.604, 17.122], [1.673, 0.513, 18.813], [7.098, 0.913, 13.817], [1.09, 6.342, 16.356], [4.432, 4.196, 14.195], [1.338, 2.214, 16.637], [2.62, 1.077, 16.038], [4.617, 8.553, 13.286]]}, "run_times": ["melt and quench of 2 cells with the learned potential PET-MAD, 64 runs (165 atoms): 2,324 to 6,083 s each on 4 vCPUs (AMD EPYC, Intel Xeon).", "r²SCAN relaxation, 128 runs (165 atoms): 109 to 715 s each on 16 vCPUs (AMD EPYC, Intel Xeon).", "HSE06 single point, 4 runs (165 atoms): 461 to 932 s each on 16 vCPUs (AMD EPYC, Intel Xeon)."]}